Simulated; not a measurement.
{"material": "amorphous Hf₀.₆Ge₀.₄O₂ on 4H-SiC", "family": "amorphous insulators on GaN and silicon carbide", "design": {"channel": "4H-SiC", "host": "Hf", "guest": "Ge", "share": 0.4, "nitrogen": 0}, "what": "band alignment of amorphous Hf₀.₆Ge₀.₄O₂ on 4H-SiC(0001)", "method": "The line-up is the mean of 10 stacks in r²SCAN, and the insulator's edges are the median of 6 vibrating cells in dielectric-dependent PBE0. All were quenched with the learned potential PET-MAD. The channel's edges are HSE06's, with spin–orbit coupling. The code is our DFT code, but for the channel's lattice and spin–orbit shift and the permittivity, which are VASP's. The interfaces are abrupt, with no interlayer. A stack has a gap if r²SCAN gives it over 0.3 eV at its one k-point. The others are averaged in, and the barriers are unsound if they are the majority. The optical permittivity is from r²SCAN in VASP.", "check_against_measurements": {"summary": "Barriers for holes were compared with 18 photoemission values from three groups, mostly of simple oxides on GaN. A change of insulator within one group's values was 0.63 eV off, against 1.03 eV for predicting no change, but among the metal oxides alone it was hardly better than predicting no change. Barriers for electrons failed the same check (1.6 eV off, no better than no change), and oxynitrides, the interface's own dipole and the other properties are unchecked.", "properties": {"barrier for holes": {"bar": "missed, with an error in a change of 0.63 eV, where 0.5 was allowed and predicting no change gives 1.03", "least_change_taken_as_resolved": "0.65 eV"}}, "failed": {"barrier for electrons": "an error in a change of 1.63 eV, against a bar of 0.50 and 1.60 for predicting no change"}}, "known_limit": "Against 12 measured cases on GaN and SiC, ten of this method's conduction edges were within about 0.8 eV, as often high as low. MgO's was about 3 eV too low, and that of an oxide of Al and Ti 1.5 eV too high. So a change in the barrier for electrons between insulators was no better than predicting none.", "caveats": ["By our own rule, a cell is partly crystallised if its cations' strongest Bragg peak is over half a perfect crystal's. Glassy ones have 0.15 to 0.4 of it, and some lie between.", "The hybrid's gaps of these glasses can miss those of real films by about 2 eV either way. Silica's is 9.9 eV against a measured 8.9 (Afanas'ev and Stesmans, 2000), and MgO's barriers on GaN are 2.3 eV for holes and 0.1 for electrons, against a measured 1.2 and 2.8 (Supardan and colleagues, 2019)."], "against_photoemission": "This very pair wasn't compared. In the check's HfO₂ on 4H-SiC, the insulator's conduction edge over the channel's valence edge is 0.23 eV above one group's measured value, and the barrier for holes is 0.57 eV above one group's measured value. This design may miss by another amount.", "percent_of_stacks_with_a_gap": 100.0, "channel_gap_ev": 3.137, "values": {"electron_barrier_ev": 0.646, "hole_barrier_ev": 2.455, "insulator_gap_ev": 6.238, "density_g_cm3": 6.587, "optical_permittivity": 3.379}, "standard_errors_of_sampling": {"electron_barrier_ev": 0.101, "hole_barrier_ev": 0.111, "insulator_gap_ev": 0.154, "density_g_cm3": 0.17, "optical_permittivity": 0.089}, "partly_crystallised_but_counted_with_the_rest": {"stacks": "0 of 10", "cells_of_the_glass": "0 of 6"}, "definitions": "The barrier for holes is the channel's valence edge less the insulator's, and that for electrons is the insulator's conduction edge less the channel's. By our own rule, the glass's valence edge passes over one filled level for every 20 anions, which in oxides usually puts it 0.2 to 0.7 eV under the highest, and with nitrogen can put it further. Its conduction edge passes over up to as many empty levels that are spread over fewer than ten atoms.", "run_times": ["r²SCAN and HSE06 on the channel's crystal in our DFT code (8 atoms): 8 s on 16 vCPUs (Intel Xeon).", "melt, quench and vibrations of the glass with PET-MAD, 6 runs (105 atoms): 2,201 to 2,334 s each on 4 vCPUs (AMD EPYC).", "r²SCAN relaxation of the glass in our DFT code, 6 runs (105 atoms): 218 to 777 s each on 16 vCPUs (AMD EPYC, Intel Xeon).", "levels of the glass in our DFT code, once with HSE06 and twice with dielectric-dependent PBE0, 6 runs (105 atoms): 454 to 1,635 s each on 16 vCPUs (AMD EPYC, Intel Xeon).", "melt and quench of the insulator on the channel with PET-MAD, 10 runs (279 atoms): 1,330 to 20,921 s each on 16 vCPUs (AMD EPYC).", "r²SCAN relaxation of the stack in our DFT code, 10 runs (375 atoms): 250 to 1,006 s each on 16 vCPUs (AMD EPYC, Intel Xeon)."]}